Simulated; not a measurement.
{"formula": "Zr3TiZn2", "space_group": "P4/mmm", "property": "electric field gradients and quadrupole couplings", "method": {"name": "r²SCAN", "program": "dft", "known_error": "In our tests on 74 crystals, none a known magnet or with a U, 83 quadrupole couplings lay typically 10% from the measured ones, but small ones can be far off, and in four salts with nearly degenerate d orbitals Fe's Mössbauer splittings were mostly 1.6 to 3 times too large."}, "notes": ["The gradients are for atoms at rest. Vzz is the tensor's principal value of largest size. A coupling is the size of eQVzz/h, for the isotope's tabulated quadrupole moment Q (Stone, IAEA, INDC(NDS)-0833, 2021). A site's number counts its element's sites in the structure's order.", "The gradients are those of the magnetic state, whose order, uneven filling of the orbitals or slight distortion can give a site a gradient or an asymmetry that the structure's symmetry forbids. Where it makes a site's atoms differ, the largest is given. An NQR line leaves out the hyperfine field of that order, which would split it.", "The remaining notes are on the crystal's structure and ground state.", "r²SCAN can give a metal moments that are too large, or that the real one lacks, and can choose the wrong order."], "caution": "Some of these results are doubtful; see the notes after them.", "structure": {"cell": {"a": 3.352, "c": 10.267}, "sites": [["Zr", "1a", 0, 0, 0], ["Zr", "2g", 0, 0, 0.3256], ["Ti", "1d", 0.5, 0.5, 0.5], ["Zn", "2h", 0.5, 0.5, 0.1639]], "relaxed_in": "r²SCAN", "starting_structure": "a calculated one from the Alexandria database"}, "values": {"sites": {"Zr1": {"Vzz_1e21_V_per_m2": 0.29, "asymmetry": 0.0, "isotope": "91Zr", "quadrupole_coupling_size_MHz": 1.24, "highest_NQR_line_MHz": 0.371}, "Zr2": {"Vzz_1e21_V_per_m2": -0.45, "asymmetry": 0.0, "isotope": "91Zr", "quadrupole_coupling_size_MHz": 1.93, "highest_NQR_line_MHz": 0.578}, "Ti": {"Vzz_1e21_V_per_m2": 3.01, "asymmetry": 0.0, "isotope": "49Ti", "quadrupole_coupling_size_MHz": 18.0, "highest_NQR_line_MHz": 3.85}, "Zn": {"Vzz_1e21_V_per_m2": -1.3, "asymmetry": 0.0, "Vzz_axis": "along c", "isotope": "67Zn", "quadrupole_coupling_size_MHz": 3.83, "highest_NQR_line_MHz": 1.15}}}, "ground_state": {"method": "r²SCAN", "program": "dft", "energy_above_hull_meV_per_atom": 18, "magnetic_order": "antiferromagnetic"}, "notes_on_the_results": {"notes": ["At Zr1, Zr2 and Ti, a coarser mesh of k-points may change the gradient by up to a quarter, or by 0.04 × 10²¹ V/m² where it is small."]}, "run_times": {"this_property": ["r²SCAN single point with electric field gradients, 2 runs (12 atoms, spin-polarised): 15 s (384 k-points) and 26 s (784 k-points) on 16 vCPUs (AMD EPYC)."]}}